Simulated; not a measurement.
{"material": "amorphous SiZrO₄ on InGaSb₂", "family": "amorphous insulators on silicon, germanium and other cubic channels", "design": {"channel": "InGaSb2", "host": "Si", "guest": "Zr", "share": 0.5, "nitrogen": 0}, "what": "one periodic stack of amorphous SiZrO₄ and InGaSb₂(001), with two interfaces", "formula": "Ga24In24Zr29O128Sb40Si29", "method": "A stack is periodic, with two abrupt interfaces on InGaSb₂(001), and has no native oxide, interlayer, hydrogen or fixed charge. Both of the channel's faces end in Ga and In. The insulator has just enough extra anions to take the electrons of the faces' cut bonds. The channel is an unstrained, ordered cell of eight atoms, and not a random alloy. The insulator was melted and quenched between the faces by the learned potential PET-MAD, with every mass set to 25 u, under restraints that keep the channel whole, its back bonds free of anions, the anions apart and the film unpolarised. Then r²SCAN relaxed it for up to about eight steps at one k-point, with the channel's inner planes held, and lined up the two sides by the potentials at their atoms. The insulator's edges are medians over 6 cells of the glass alone, which PET-MAD quenched and r²SCAN relaxed. They are from PBE0 with 1/ε∞ of exact exchange, in one snapshot of PET-MAD's zero-point and 300 K vibrations. The channel's edges are HSE06's at r²SCAN's lattice, with the valence edge raised as spin–orbit coupling raises r²SCAN's. The code is our DFT code, but for the channel's lattice and spin–orbit shift and the glass's ε∞, which are VASP's.", "check_against_measurements": {"summary": "This method failed its check, against internal photoemission from one group on 12 channels and photoemission from seven groups on silicon. Between channels, a change in the insulator's conduction edge over the channel's valence edge was 0.68 eV off (root mean square), where 0.5 was allowed and predicting no change gives 0.70. A change of insulator was 0.69 eV off for electrons, against 0.64, and 0.87 for holes, against 0.92. Without silica, both were about twice as far off as predicting no change. Against internal photoemission, the conduction edges of insulators other than silica lay 0.5 eV too low on silicon, on average, and 0.5 eV too high on germanium. Barriers for holes were 0.7 eV too high on average, and Al₂O₃'s and HfO₂'s on silicon 0.9 to 2.3 eV too high. Nine of the alloy channels weren't compared, SiGe among them. The channel's gap, which the barrier for electrons subtracts, is unchecked, as are the density, the permittivity and the bonds.", "properties": {}}, "caveats": ["The potential feels no long-range field, and it sets where the ions near the interface end up, and so the interface's dipole. Melting eight pairs again in r²SCAN moved their mean barriers by up to 0.7 eV, and the standard errors leave that out.", "A stack has a gap if r²SCAN gives it over 0.3 eV at its one k-point. The others are averaged in, and the mean is unsound if they are the majority.", "By our own rule, a cell is partly crystallised if its cations' strongest Bragg peak is over half a perfect crystal's. Glassy ones have 0.15 to 0.4 of it, and some lie between.", "The hybrid's gaps of these glasses can miss those of real films by about 2 eV either way. Silica's is 9.9 eV against a measured 8.9 (Afanas'ev and Stesmans, 2000)."], "caution": "Some of these results are doubtful; see the notes after them.", "this_stack": {"electron_barrier_ev": 3.037, "hole_barrier_ev": 4.151, "r2scan_gap_at_one_k_point_ev": 1.096}, "mean_of_all_stacks": {"electron_barrier_ev": 3.239, "hole_barrier_ev": 3.949, "percent_with_a_gap": 100.0}, "partly_crystallised": false, "strongest_bragg_peak_of_the_cations": 0.177, "mean_atom_of_the_channel_faces": {"bonds_to_insulator_anions": 2.375, "bonds_to_insulator_cations": 0.062, "bonds_along_the_face": 0.0, "share_with_under_four_bonds": 0.0}, "largest_force_left_ev_angstrom": 0.092, "quench_ps": 13.8, "structure_from_learned_potential": {"lattice_angstrom": [[12.697, 0.0, 0.0], [0.0, 12.697, 0.0], [0.0, 0.0, 33.466]], "sites_fractional": [["Ga", 0.0205, 0.0198, 0.4781], ["In", 0.2757, 0.2603, 0.4852], ["Ga", 0.0476, 0.5116, 0.4735], ["In", 0.2537, 0.7239, 0.4625], ["Ga", 0.4549, 0.9683, 0.472], ["In", 0.7422, 0.2416, 0.4903], ["Ga", 0.485, 0.4697, 0.466], ["In", 0.7283, 0.7549, 0.476], ["Sb", 0.1215, 0.3565, 0.4287], ["Sb", 0.3742, 0.124, 0.4285], ["Sb", 0.1105, 0.87, 0.4289], ["Sb", 0.3969, 0.6148, 0.4164], ["Sb", 0.6237, 0.3534, 0.429], ["Sb", 0.8806, 0.1294, 0.4336], ["Sb", 0.6037, 0.8755, 0.4245], ["Sb", 0.888, 0.6274, 0.4348], ["Ga", 0.9956, 0.2475, 0.381], ["In", 0.2444, 0.9958, 0.3809], ["Ga", 0.9934, 0.7478, 0.381], ["In", 0.2426, 0.4902, 0.3794], ["Ga", 0.4961, 0.2441, 0.3801], ["In", 0.7502, 0.0021, 0.3819], ["Ga", 0.5032, 0.7525, 0.3755], ["In", 0.753, 0.5009, 0.3836], ["Sb", 0.1164, 0.125, 0.332], ["Sb", 0.3836, 0.375, 0.332], ["Sb", 0.1164, 0.625, 0.332], ["Sb", 0.3836, 0.875, 0.332], ["Sb", 0.6164, 0.125, 0.332], ["Sb", 0.8836, 0.375, 0.332], ["Sb", 0.6164, 0.625, 0.332], ["Sb", 0.8836, 0.875, 0.332], ["Ga", 0.0, 0.0, 0.2846], ["In", 0.25, 0.25, 0.2846], ["Ga", 0.0, 0.5, 0.2846], ["In", 0.25, 0.75, 0.2846], ["Ga", 0.5, 0.0, 0.2846], ["In", 0.75, 0.25, 0.2846], ["Ga", 0.5, 0.5, 0.2846], ["In", 0.75, 0.75, 0.2846], ["Sb", 0.1164, 0.375, 0.2371], ["Sb", 0.3836, 0.125, 0.2371], ["Sb", 0.1164, 0.875, 0.2371], ["Sb", 0.3836, 0.625, 0.2371], ["Sb", 0.6164, 0.375, 0.2371], ["Sb", 0.8836, 0.125, 0.2371], ["Sb", 0.6164, 0.875, 0.2371], ["Sb", 0.8836, 0.625, 0.2371], ["Ga", 0.0, 0.25, 0.1897], ["In", 0.25, 0.0, 0.1897], ["Ga", 0.0, 0.75, 0.1897], ["In", 0.25, 0.5, 0.1897], ["Ga", 0.5, 0.25, 0.1897], ["In", 0.75, 0.0, 0.1897], ["Ga", 0.5, 0.75, 0.1897], ["In", 0.75, 0.5, 0.1897], ["Sb", 0.1164, 0.125, 0.1423], ["Sb", 0.3836, 0.375, 0.1423], ["Sb", 0.1164, 0.625, 0.1423], ["Sb", 0.3836, 0.875, 0.1423], ["Sb", 0.6164, 0.125, 0.1423], ["Sb", 0.8836, 0.375, 0.1423], ["Sb", 0.6164, 0.625, 0.1423], ["Sb", 0.8836, 0.875, 0.1423], ["Ga", 0.0045, 0.9966, 0.0963], ["In", 0.246, 0.2555, 0.0965], ["Ga", 0.0056, 0.4921, 0.0973], ["In", 0.2503, 0.7496, 0.0932], ["Ga", 0.5017, 0.0021, 0.096], ["In", 0.7436, 0.2554, 0.0926], ["Ga", 0.4965, 0.5026, 0.0947], ["In", 0.7549, 0.7456, 0.0945], ["Sb", 0.1476, 0.4095, 0.0523], ["Sb", 0.3815, 0.1264, 0.0535], ["Sb", 0.1293, 0.8878, 0.0467], ["Sb", 0.3819, 0.621, 0.043], ["Sb", 0.6083, 0.386, 0.0454], ["Sb", 0.8961, 0.1298, 0.0506], ["Sb", 0.635, 0.8905, 0.0491], ["Sb", 0.8829, 0.6074, 0.0497], ["Ga", 0.0482, 0.2501, 0.0207], ["In", 0.2497, 0.0341, 0.9966], ["Ga", 0.0067, 0.7425, 0.0139], ["In", 0.3312, 0.495, 0.9733], ["Ga", 0.464, 0.2703, 0.007], ["In", 0.8163, 0.9641, 0.004], ["Ga", 0.5311, 0.7446, 0.0113], ["In", 0.738, 0.5118, 0.995], ["O", 0.313, 0.3286, 0.6964], ["Si", 0.0278, 0.8711, 0.7459], ["O", 0.9183, 0.833, 0.7674], ["O", 0.2821, 0.8999, 0.7787], ["O", 0.3519, 0.4107, 0.4759], ["O", 0.8109, 0.3728, 0.9695], ["O", 0.7228, 0.4007, 0.6635], ["Si", 0.4185, 0.8829, 0.9443], ["O", 0.6598, 0.4264, 0.7532], ["O", 0.3453, 0.3272, 0.9819], ["Zr", 0.6569, 0.2518, 0.9237], ["O", 0.3018, 0.1542, 0.6414], ["Zr", 0.3783, 0.3113, 0.8388], ["Si", 0.6891, 0.5491, 0.7478], ["O", 0.3319, 0.8266, 0.9165], ["Si", 0.9285, 0.3849, 0.9511], ["Si", 0.6036, 0.7785, 0.6199], ["O", 0.3956, 0.1606, 0.8588], ["Zr", 0.0059, 0.5681, 0.6593], ["Si", 0.9827, 0.4592, 0.5676], ["O", 0.7402, 0.1266, 0.5359], ["O", 0.9979, 0.4515, 0.7607], ["Zr", 0.4084, 0.2087, 0.6867], ["Zr", 0.5729, 0.301, 0.7533], ["O", 0.5395, 0.2151, 0.9637], ["Si", 0.2398, 0.8147, 0.7472], ["O", 0.4232, 0.811, 0.5728], ["O", 0.7033, 0.2824, 0.5896], ["O", 0.9063, 0.8301, 0.9899], ["O", 0.092, 0.2085, 0.9001], ["O", 0.5276, 0.0598, 0.6751], ["Si", 0.1774, 0.3226, 0.5751], ["O", 0.0651, 0.8909, 0.5969], ["O", 0.4755, 0.9803, 0.9184], ["O", 0.5978, 0.9464, 0.8516], ["O", 0.9352, 0.3535, 0.9042], ["Zr", 0.1235, 0.6867, 0.8301], ["O", 0.1309, 0.0376, 0.6398], ["O", 0.6999, 0.7474, 0.6479], ["O", 0.253, 0.9978, 0.5608], ["Si", 0.7801, 0.6952, 0.8699], ["O", 0.3721, 0.9267, 0.9848], ["O", 0.5856, 0.5152, 0.8735], ["O", 0.3035, 0.7061, 0.7522], ["Si", 0.3233, 0.7091, 0.8973], ["Si", 0.7953, 0.0388, 0.9142], ["O", 0.649, 0.0633, 0.606], ["Zr", 0.8092, 0.1391, 0.5938], ["O", 0.4938, 0.1977, 0.6213], ["O", 0.791, 0.5653, 0.8643], ["Si", 0.745, 0.3951, 0.5692], ["Zr", 0.707, 0.5886, 0.6464], ["O", 0.175, 0.5795, 0.4872], ["O", 0.3026, 0.2898, 0.9043], ["Si", 0.5284, 0.9175, 0.812], ["O", 0.2871, 0.8631, 0.6236], ["O", 0.075, 0.3648, 0.8479], ["Zr", 0.1912, 0.277, 0.9465], ["Zr", 0.6603, 0.9785, 0.5488], ["Zr", 0.1014, 0.5746, 0.9317], ["O", 0.1924, 0.5664, 0.7946], ["Zr", 0.3314, 0.1265, 0.5794], ["Si", 0.9163, 0.0939, 0.8376], ["Zr", 0.4103, 0.1743, 0.9144], ["O", 0.4447, 0.6731, 0.8866], ["Si", 0.7123, 0.4888, 0.8886], ["O", 0.9717, 0.9541, 0.5268], ["O", 0.0234, 0.8754, 0.6982], ["O", 0.3667, 0.203, 0.5333], ["Si", 0.3008, 0.9919, 0.8117], ["Zr", 0.2866, 0.8447, 0.5429], ["O", 0.1845, 0.4423, 0.9488], ["O", 0.8769, 0.9754, 0.9422], ["O", 0.1187, 0.7845, 0.7633], ["Zr", 0.5921, 0.3426, 0.6309], ["O", 0.8541, 0.2965, 0.7169], ["O", 0.4654, 0.4227, 0.6185], ["Si", 0.9195, 0.7599, 0.8068], ["O", 0.8157, 0.5623, 0.7536], ["O", 0.0804, 0.7139, 0.6405], ["O", 0.8668, 0.4181, 0.5815], ["O", 0.9859, 0.479, 0.5207], ["Zr", 0.963, 0.8332, 0.9324], ["Si", 0.3043, 0.588, 0.7693], ["O", 0.5378, 0.3062, 0.6883], ["O", 0.1151, 0.2817, 0.7586], ["O", 0.2451, 0.9684, 0.8544], ["O", 0.6801, 0.1851, 0.7564], ["O", 0.3, 0.5029, 0.7342], ["O", 0.2706, 0.3521, 0.8021], ["Si", 0.3443, 0.4595, 0.6142], ["O", 0.7344, 0.3824, 0.5218], ["O", 0.1554, 0.7612, 0.5418], ["O", 0.7767, 0.1542, 0.9327], ["O", 0.5122, 0.3248, 0.8991], ["O", 0.9699, 0.6415, 0.7942], ["O", 0.9013, 0.7762, 0.5595], ["O", 0.0172, 0.3062, 0.9702], ["O", 0.1114, 0.2398, 0.6649], ["O", 0.4263, 0.9905, 0.8167], ["Zr", 0.0799, 0.0472, 0.568], ["Si", 0.1846, 0.137, 0.662], ["O", 0.8306, 0.0404, 0.8681], ["Zr", 0.5723, 0.6508, 0.9283], ["Zr", 0.1349, 0.8728, 0.655], ["O", 0.5039, 0.7931, 0.8135], ["O", 0.2305, 0.1101, 0.7072], ["Si", 0.9414, 0.5653, 0.7546], ["O", 0.6309, 0.612, 0.7843], ["Si", 0.2598, 0.445, 0.6939], ["O", 0.8202, 0.9717, 0.5808], ["O", 0.6068, 0.7059, 0.5123], ["O", 0.7224, 0.3647, 0.889], ["O", 0.4732, 0.1636, 0.7386], ["Si", 0.0074, 0.2845, 0.875], ["Si", 0.483, 0.4483, 0.895], ["O", 0.3406, 0.8855, 0.4894], ["O", 0.6276, 0.855, 0.5828], ["O", 0.6561, 0.7131, 0.8811], ["Zr", 0.0286, 0.3143, 0.7072], ["O", 0.1091, 0.0931, 0.5102], ["O", 0.5019, 0.3216, 0.8036], ["O", 0.0309, 0.0463, 0.8481], ["O", 0.3064, 0.5107, 0.6561], ["O", 0.5028, 0.8322, 0.6445], ["O", 0.6705, 0.4754, 0.5955], ["O", 0.8272, 0.2214, 0.6466], ["O", 0.3869, 0.4585, 0.8655], ["O", 0.2665, 0.1028, 0.9346], ["O", 0.2516, 0.102, 0.7959], ["O", 0.5361, 0.996, 0.5159], ["O", 0.27, 0.3561, 0.6063], ["O", 0.3444, 0.6851, 0.5189], ["O", 0.805, 0.7478, 0.8267], ["O", 0.8576, 0.7453, 0.9031], ["O", 0.0538, 0.7134, 0.9596], ["Zr", 0.1297, 0.4067, 0.7961], ["Zr", 0.3005, 0.517, 0.5184], ["Zr", 0.1456, 0.0406, 0.889], ["O", 0.1565, 0.1762, 0.9943], ["O", 0.7709, 0.8877, 0.5147], ["O", 0.0629, 0.3695, 0.5848], ["O", 0.0168, 0.5672, 0.5917], ["Si", 0.4101, 0.8744, 0.6157], ["O", 0.9581, 0.1379, 0.5814], ["Si", 0.8703, 0.8947, 0.5467], ["O", 0.2357, 0.8547, 0.7024], ["Zr", 0.5244, 0.6454, 0.8248], ["O", 0.8738, 0.0852, 0.7928], ["O", 0.9897, 0.6173, 0.7148], ["Zr", 0.1383, 0.1172, 0.755], ["O", 0.474, 0.523, 0.5183], ["O", 0.4761, 0.5099, 0.9381], ["O", 0.9272, 0.219, 0.8473], ["O", 0.4068, 0.5792, 0.7969], ["O", 0.8584, 0.596, 0.6471], ["O", 0.4444, 0.0027, 0.6062], ["O", 0.621, 0.6483, 0.987], ["Zr", 0.6055, 0.0564, 0.7303], ["O", 0.5067, 0.7906, 0.9554], ["O", 0.1781, 0.1934, 0.5772], ["O", 0.687, 0.9698, 0.9199], ["O", 0.2143, 0.3728, 0.5322], ["O", 0.7009, 0.541, 0.933], ["O", 0.6577, 0.5839, 0.7027], ["O", 0.9706, 0.5059, 0.954], ["Zr", 0.4975, 0.6633, 0.5462], ["O", 0.3281, 0.5411, 0.578], ["O", 0.9378, 0.4057, 0.6655], ["O", 0.2664, 0.6294, 0.9294], ["O", 0.9955, 0.154, 0.7235], ["Zr", 0.8411, 0.14, 0.7387], ["Si", 0.8294, 0.3334, 0.6702], ["Zr", 0.042, 0.7356, 0.5807], ["O", 0.586, 0.1324, 0.8926], ["O", 0.1312, 0.4485, 0.6905], ["Si", 0.5382, 0.0769, 0.6277], ["O", 0.7518, 0.0381, 0.711], ["O", 0.0683, 0.9813, 0.7637], ["O", 0.079, 0.5978, 0.8751], ["O", 0.2552, 0.7221, 0.8569], ["O", 0.0078, 0.7942, 0.8394], ["Si", 0.5854, 0.004, 0.8935], ["O", 0.0847, 0.9277, 0.9211], ["O", 0.5886, 0.9494, 0.7715], ["O", 0.5675, 0.6612, 0.6031]]}, "structure_after_r2scan": {"lattice_angstrom": [[12.697, 0.0, 0.0], [0.0, 12.697, 0.0], [0.0, 0.0, 33.466]], "sites_fractional": [["Ga", 0.0193, 0.0199, 0.4747], ["In", 0.2729, 0.2618, 0.4828], ["Ga", 0.043, 0.5133, 0.4708], ["In", 0.2495, 0.7249, 0.4622], ["Ga", 0.4543, 0.9659, 0.4699], ["In", 0.7392, 0.2434, 0.4874], ["Ga", 0.4807, 0.4716, 0.4638], ["In", 0.7257, 0.7526, 0.4755], ["Sb", 0.1178, 0.3561, 0.4278], ["Sb", 0.3749, 0.1247, 0.428], ["Sb", 0.1092, 0.8697, 0.4277], ["Sb", 0.3944, 0.6187, 0.4157], ["Sb", 0.6182, 0.3528, 0.4279], ["Sb", 0.8803, 0.1329, 0.4326], ["Sb", 0.6036, 0.8733, 0.4237], ["Sb", 0.8855, 0.6299, 0.4339], ["Ga", 0.9951, 0.2471, 0.3796], ["In", 0.2451, 0.9964, 0.3807], ["Ga", 0.9923, 0.7477, 0.3799], ["In", 0.2423, 0.4889, 0.3794], ["Ga", 0.4942, 0.2423, 0.3788], ["In", 0.7503, 0.0026, 0.382], ["Ga", 0.5032, 0.7523, 0.3743], ["In", 0.7515, 0.4989, 0.3837], ["Sb", 0.1164, 0.125, 0.332], ["Sb", 0.3836, 0.375, 0.332], ["Sb", 0.1164, 0.625, 0.332], ["Sb", 0.3836, 0.875, 0.332], ["Sb", 0.6164, 0.125, 0.332], ["Sb", 0.8836, 0.375, 0.332], ["Sb", 0.6164, 0.625, 0.332], ["Sb", 0.8836, 0.875, 0.332], ["Ga", 0.0, 0.0, 0.2846], ["In", 0.25, 0.25, 0.2846], ["Ga", 0.0, 0.5, 0.2846], ["In", 0.25, 0.75, 0.2846], ["Ga", 0.5, 0.0, 0.2846], ["In", 0.75, 0.25, 0.2846], ["Ga", 0.5, 0.5, 0.2846], ["In", 0.75, 0.75, 0.2846], ["Sb", 0.1164, 0.375, 0.2371], ["Sb", 0.3836, 0.125, 0.2371], ["Sb", 0.1164, 0.875, 0.2371], ["Sb", 0.3836, 0.625, 0.2371], ["Sb", 0.6164, 0.375, 0.2371], ["Sb", 0.8836, 0.125, 0.2371], ["Sb", 0.6164, 0.875, 0.2371], ["Sb", 0.8836, 0.625, 0.2371], ["Ga", 0.0, 0.25, 0.1897], ["In", 0.25, 0.0, 0.1897], ["Ga", 0.0, 0.75, 0.1897], ["In", 0.25, 0.5, 0.1897], ["Ga", 0.5, 0.25, 0.1897], ["In", 0.75, 0.0, 0.1897], ["Ga", 0.5, 0.75, 0.1897], ["In", 0.75, 0.5, 0.1897], ["Sb", 0.1164, 0.125, 0.1423], ["Sb", 0.3836, 0.375, 0.1423], ["Sb", 0.1164, 0.625, 0.1423], ["Sb", 0.3836, 0.875, 0.1423], ["Sb", 0.6164, 0.125, 0.1423], ["Sb", 0.8836, 0.375, 0.1423], ["Sb", 0.6164, 0.625, 0.1423], ["Sb", 0.8836, 0.875, 0.1423], ["Ga", 0.0034, 0.9978, 0.096], ["In", 0.2466, 0.2562, 0.0964], ["Ga", 0.0048, 0.4932, 0.0966], ["In", 0.2493, 0.7512, 0.0927], ["Ga", 0.5008, 0.0031, 0.0955], ["In", 0.7437, 0.2552, 0.0925], ["Ga", 0.4969, 0.5024, 0.0939], ["In", 0.754, 0.7467, 0.0941], ["Sb", 0.1458, 0.4082, 0.0505], ["Sb", 0.38, 0.1259, 0.0517], ["Sb", 0.1275, 0.8887, 0.0451], ["Sb", 0.3816, 0.6215, 0.0416], ["Sb", 0.6083, 0.3842, 0.0438], ["Sb", 0.8949, 0.1297, 0.0489], ["Sb", 0.6328, 0.8909, 0.0472], ["Sb", 0.8809, 0.6073, 0.048], ["Ga", 0.0463, 0.2492, 0.0185], ["In", 0.2468, 0.0341, 0.9947], ["Ga", 0.0037, 0.7442, 0.0123], ["In", 0.3302, 0.493, 0.9726], ["Ga", 0.4647, 0.2679, 0.0044], ["In", 0.8127, 0.9641, 0.0035], ["Ga", 0.5309, 0.7442, 0.0096], ["In", 0.7357, 0.5128, 0.993], ["O", 0.3096, 0.33, 0.6926], ["Si", 0.0179, 0.8683, 0.7401], ["O", 0.9093, 0.8288, 0.7619], ["O", 0.2712, 0.8934, 0.7765], ["O", 0.3471, 0.4124, 0.4731], ["O", 0.8113, 0.3766, 0.966], ["O", 0.7172, 0.4053, 0.6597], ["Si", 0.417, 0.8835, 0.9413], ["O", 0.6529, 0.4272, 0.7493], ["O", 0.3453, 0.3241, 0.9786], ["Zr", 0.6549, 0.2517, 0.9194], ["O", 0.2961, 0.1532, 0.6399], ["Zr", 0.3749, 0.3108, 0.8376], ["Si", 0.6837, 0.5498, 0.745], ["O", 0.3286, 0.8282, 0.9139], ["Si", 0.9309, 0.3914, 0.9503], ["Si", 0.602, 0.7824, 0.6185], ["O", 0.3934, 0.1597, 0.8566], ["Zr", 0.9988, 0.5715, 0.6551], ["Si", 0.9782, 0.4595, 0.5643], ["O", 0.7367, 0.1283, 0.533], ["O", 0.9946, 0.4523, 0.7557], ["Zr", 0.4055, 0.2105, 0.6829], ["Zr", 0.567, 0.3016, 0.7506], ["O", 0.5373, 0.2151, 0.9596], ["Si", 0.2309, 0.8133, 0.7428], ["O", 0.4229, 0.8118, 0.5701], ["O", 0.6998, 0.2854, 0.5857], ["O", 0.9025, 0.8306, 0.9882], ["O", 0.0907, 0.2154, 0.8978], ["O", 0.5261, 0.0618, 0.6717], ["Si", 0.173, 0.3255, 0.5735], ["O", 0.0647, 0.8914, 0.592], ["O", 0.4747, 0.9779, 0.9141], ["O", 0.5926, 0.9504, 0.8461], ["O", 0.9466, 0.3733, 0.9024], ["Zr", 0.1167, 0.6856, 0.8293], ["O", 0.1255, 0.038, 0.6361], ["O", 0.6973, 0.751, 0.6469], ["O", 0.2501, 0.0011, 0.5577], ["Si", 0.7764, 0.6978, 0.867], ["O", 0.3717, 0.9323, 0.981], ["O", 0.5832, 0.5168, 0.8707], ["O", 0.2943, 0.7037, 0.7465], ["Si", 0.3198, 0.7106, 0.8948], ["Si", 0.7955, 0.0353, 0.9103], ["O", 0.6462, 0.0671, 0.6029], ["Zr", 0.8066, 0.1423, 0.5903], ["O", 0.4879, 0.1979, 0.6175], ["O", 0.7886, 0.5681, 0.8616], ["Si", 0.7406, 0.3988, 0.5655], ["Zr", 0.7003, 0.5922, 0.6436], ["O", 0.1714, 0.579, 0.4849], ["O", 0.3012, 0.2906, 0.9013], ["Si", 0.5237, 0.9162, 0.8073], ["O", 0.2843, 0.8637, 0.6193], ["O", 0.0608, 0.3554, 0.8394], ["Zr", 0.1899, 0.2795, 0.9448], ["Zr", 0.6575, 0.9809, 0.5461], ["Zr", 0.1002, 0.5782, 0.931], ["O", 0.1864, 0.5685, 0.793], ["Zr", 0.328, 0.1288, 0.577], ["Si", 0.9171, 0.0989, 0.8364], ["Zr", 0.4074, 0.1742, 0.9125], ["O", 0.441, 0.6745, 0.8837], ["Si", 0.7104, 0.4909, 0.886], ["O", 0.969, 0.957, 0.5235], ["O", 0.0146, 0.8733, 0.6922], ["O", 0.364, 0.2069, 0.5315], ["Si", 0.295, 0.9887, 0.8077], ["Zr", 0.2842, 0.8463, 0.5412], ["O", 0.1838, 0.4439, 0.9464], ["O", 0.8708, 0.9765, 0.942], ["O", 0.1092, 0.7831, 0.7567], ["Zr", 0.5885, 0.3439, 0.627], ["O", 0.847, 0.301, 0.7134], ["O", 0.4611, 0.4232, 0.6156], ["Si", 0.9139, 0.7595, 0.8022], ["O", 0.8106, 0.5601, 0.7503], ["O", 0.0772, 0.7155, 0.6358], ["O", 0.8618, 0.4216, 0.5786], ["O", 0.981, 0.474, 0.5173], ["Zr", 0.9582, 0.8361, 0.9305], ["Si", 0.2959, 0.5889, 0.7665], ["O", 0.5355, 0.3061, 0.6843], ["O", 0.115, 0.2847, 0.7525], ["O", 0.2435, 0.9692, 0.8514], ["O", 0.6739, 0.1857, 0.7538], ["O", 0.2859, 0.4979, 0.7334], ["O", 0.2645, 0.3475, 0.8012], ["Si", 0.3406, 0.4631, 0.6124], ["O", 0.7318, 0.3859, 0.5182], ["O", 0.1531, 0.7619, 0.5367], ["O", 0.7746, 0.1537, 0.9255], ["O", 0.5098, 0.3259, 0.8948], ["O", 0.9645, 0.6407, 0.7905], ["O", 0.8989, 0.7784, 0.5554], ["O", 0.0157, 0.3067, 0.9681], ["O", 0.1049, 0.2401, 0.6603], ["O", 0.4211, 0.9892, 0.8096], ["Zr", 0.0775, 0.0503, 0.564], ["Si", 0.1774, 0.1364, 0.6597], ["O", 0.844, 0.0255, 0.8658], ["Zr", 0.5691, 0.6518, 0.9259], ["Zr", 0.13, 0.8738, 0.6509], ["O", 0.499, 0.792, 0.8101], ["O", 0.2142, 0.1077, 0.7054], ["Si", 0.9363, 0.5652, 0.7507], ["O", 0.626, 0.6111, 0.7821], ["Si", 0.2544, 0.4457, 0.6908], ["O", 0.8191, 0.9743, 0.5781], ["O", 0.6049, 0.7029, 0.512], ["O", 0.7211, 0.3669, 0.8857], ["O", 0.4693, 0.1649, 0.7347], ["Si", 0.0022, 0.2885, 0.8737], ["Si", 0.4807, 0.4498, 0.8921], ["O", 0.3381, 0.8858, 0.4878], ["O", 0.6267, 0.8587, 0.5816], ["O", 0.6523, 0.7144, 0.8783], ["Zr", 0.0238, 0.316, 0.7027], ["O", 0.1074, 0.0948, 0.507], ["O", 0.4963, 0.3224, 0.8008], ["O", 0.0398, 0.0657, 0.84], ["O", 0.3064, 0.5148, 0.6549], ["O", 0.499, 0.8336, 0.6427], ["O", 0.6641, 0.4779, 0.5914], ["O", 0.8217, 0.226, 0.6432], ["O", 0.3859, 0.4612, 0.862], ["O", 0.263, 0.1029, 0.9313], ["O", 0.2466, 0.0979, 0.7913], ["O", 0.5318, 0.9962, 0.5145], ["O", 0.2634, 0.3613, 0.6054], ["O", 0.3421, 0.6856, 0.5173], ["O", 0.8008, 0.7488, 0.8233], ["O", 0.8548, 0.7486, 0.8999], ["O", 0.0527, 0.7192, 0.9571], ["Zr", 0.1269, 0.406, 0.7912], ["Zr", 0.2964, 0.5168, 0.5163], ["Zr", 0.1458, 0.0464, 0.8853], ["O", 0.1562, 0.178, 0.9915], ["O", 0.7678, 0.8906, 0.5119], ["O", 0.0575, 0.3704, 0.5825], ["O", 0.0134, 0.5686, 0.5874], ["Si", 0.4082, 0.8748, 0.6129], ["O", 0.9543, 0.1417, 0.5768], ["Si", 0.8679, 0.898, 0.5437], ["O", 0.2309, 0.8578, 0.6984], ["Zr", 0.5181, 0.6446, 0.8223], ["O", 0.8717, 0.1004, 0.7917], ["O", 0.9821, 0.6188, 0.7107], ["Zr", 0.1258, 0.117, 0.7542], ["O", 0.4698, 0.5212, 0.5167], ["O", 0.4732, 0.51, 0.9353], ["O", 0.9101, 0.2177, 0.8544], ["O", 0.4005, 0.5814, 0.793], ["O", 0.8528, 0.5994, 0.6421], ["O", 0.4417, 0.0031, 0.6034], ["O", 0.6191, 0.6488, 0.9839], ["Zr", 0.6015, 0.0563, 0.7272], ["O", 0.5034, 0.7904, 0.953], ["O", 0.1752, 0.1965, 0.5748], ["O", 0.6858, 0.9683, 0.9136], ["O", 0.2115, 0.3754, 0.5309], ["O", 0.6986, 0.5428, 0.9303], ["O", 0.6524, 0.5873, 0.7002], ["O", 0.973, 0.5114, 0.957], ["Zr", 0.4935, 0.6602, 0.5451], ["O", 0.3263, 0.5445, 0.5761], ["O", 0.9319, 0.4094, 0.6619], ["O", 0.2637, 0.6311, 0.927], ["O", 0.9875, 0.1594, 0.7202], ["Zr", 0.8348, 0.1462, 0.7366], ["Si", 0.8233, 0.3379, 0.6669], ["Zr", 0.0398, 0.7368, 0.5759], ["O", 0.5822, 0.133, 0.8885], ["O", 0.1269, 0.4487, 0.6851], ["Si", 0.535, 0.0782, 0.6243], ["O", 0.7488, 0.0416, 0.7087], ["O", 0.0545, 0.98, 0.7577], ["O", 0.0718, 0.5994, 0.8742], ["O", 0.2504, 0.7227, 0.8544], ["O", 0.004, 0.7966, 0.8336], ["Si", 0.5826, 0.0048, 0.8888], ["O", 0.0736, 0.9355, 0.9146], ["O", 0.5849, 0.9447, 0.7664], ["O", 0.5668, 0.664, 0.6022]]}, "definitions": "The barrier for holes is the channel's valence edge less the insulator's, and that for electrons is the insulator's conduction edge less the channel's. By our own rule, the glass's valence edge passes over one filled level for every 20 anions, which in oxides usually puts it 0.2 to 0.7 eV under the highest, and with nitrogen can put it further. Its conduction edge passes over up to as many empty levels that are spread over fewer than ten atoms.", "notes_on_the_results": {"caveats": ["The channel has next to no gap in this calculation, and any that the real one has would lower the barrier for electrons."]}, "run_times": ["r²SCAN and HSE06 on the channel's crystal in our DFT code (8 atoms): 296 s on 16 vCPUs (Intel Xeon).", "melt, quench and vibrations of the glass with PET-MAD, 6 runs (108 atoms): 3,154 to 3,234 s each on 4 vCPUs (AMD EPYC).", "r²SCAN relaxation of the glass in our DFT code, 6 runs (108 atoms): 109 to 678 s each on 16 vCPUs (AMD EPYC, Intel Xeon).", "levels of the glass in our DFT code, once with HSE06 and twice with dielectric-dependent PBE0, 6 runs (108 atoms): 219 to 726 s each on 16 vCPUs (AMD EPYC, Intel Xeon).", "melt and quench of the insulator on the channel with PET-MAD, 10 runs (274 atoms): 768 to 1,519 s each on 16 vCPUs (AMD EPYC, Intel Xeon).", "r²SCAN relaxation of the stack in our DFT code, 10 runs (274 atoms): 313 to 685 s each on 16 vCPUs (AMD EPYC, Intel Xeon)."]}